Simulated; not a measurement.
{"formula": "RbK5Bi2", "space_group": "P3m1", "property": "effective masses", "method": {"name": "r²SCAN+rVV10 without spin–orbit coupling or phonons, as the bare bands' conductivity masses, averaged over each edge's carriers at 300 K", "program": "The DFT code and BoltzTraP2 26.3.1"}, "notes": ["A carrier's mass is the harmonic mean over directions.", "The distance to the next band is the least at one k-point, among the states within 0.1 eV of the edge.", "The remaining notes are on the crystal's structure and ground state.", "Without spin–orbit coupling, the gap in r²SCAN+rVV10 of a compound of Pb, Bi or Po can be far wider than the real one, as it is in PbTe and Bi₂Te₃.", "With spin–orbit coupling a gap in r²SCAN+rVV10 is usually too narrow, so it needn't be nearer the real one than the gap without."], "caution": "Some of these results are doubtful; see the notes after them.", "values": {"electron_mass_mₑ": 0.12, "electron_masses_by_direction_mₑ": {"in the ab plane": 0.14, "along c": 0.1}, "electron_density_of_states_mass_mₑ": 0.11, "effective_density_of_conduction_states_at_300_K_per_cm3": 9.5e+17, "conduction_bottom_at": "Γ", "distance_to_the_next_conduction_band_eV": 1.93, "hole_mass_mₑ": 5.0, "hole_masses_by_direction_mₑ": {"in the ab plane": 6.6, "along c": 3.4}, "hole_density_of_states_mass_mₑ": 12, "effective_density_of_valence_states_at_300_K_per_cm3": 1.1e+21, "valence_top_at": "H", "distance_to_the_next_valence_band_eV": 0.0}, "structure": {"cell": {"a": 6.152, "c": 11.002}, "sites": [["Rb", "1a", 0, 0, 0], ["K", "1a", 0, 0, 0.3333], ["K", "1b", "1/3", "2/3", 0.4967], ["K", "1b", "1/3", "2/3", 0.8313], ["K", "1c", "2/3", "1/3", 0.1733], ["K", "1c", "2/3", "1/3", 0.6581], ["Bi", "1a", 0, 0, 0.6608], ["Bi", "1b", "1/3", "2/3", 0.1682]], "relaxed_in": "r²SCAN+rVV10", "starting_structure": "a calculated one from the Open Quantum Materials Database"}, "ground_state": {"method": "r²SCAN+rVV10", "program": "dft", "energy_above_hull_meV_per_atom": 11, "magnetic_order": "none"}, "notes_on_the_results": {"notes": ["Spin–orbit coupling, which is left out, takes much of HSE06's gap, so the real masses may be far from these, and even several times lighter.", "With spin–orbit coupling the valence top is at Γ, so the holes' masses may differ from these.", "With spin–orbit coupling HSE06 leaves little or no gap, so the real crystal may be a semimetal without these band edges.", "The remaining notes are on the crystal's structure and ground state.", "Spin–orbit coupling takes the ground state's density of states at the Fermi level from 0.00 to 0.24 per eV per atom."], "on_the_method": {"known_error": "We have no test on bands as narrow as its holes', whose masses depend strongly on the functional, and whose real carriers often hop as small polarons."}}, "run_times": {"this_property": ["r²SCAN+rVV10 single point with band energies, 2 runs (8 atoms, 75 k-points): 17 s (bands at 28 k-points) and 20 s (bands at 38 k-points) on 4 vCPUs (Intel Xeon).", "r²SCAN+rVV10 single point with band energies, 4 runs (8 atoms, 75 k-points): from 8 s (bands at 262 k-points) to 27 s (bands at 320 k-points) on 16 vCPUs, summing to 65 s.", "BoltzTraP2, band interpolation and Boltzmann transport (8 atoms, 6 bands, 468 irreducible k-points): 17 s on 4 vCPUs (AMD EPYC).", "Together these used 21 vCPU-minutes."]}}